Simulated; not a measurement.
{"formula": "MgAl", "space_group": "Pmma", "property": "Bader charges", "method": {"name": "r²SCAN, with Bader's analysis of the density", "program": "our DFT code", "known_error": "In our tests on over 100 crystals, our DFT code's and VASP's mean charges of an element differed by 0.01 e in the median, and by about 0.3 e at most, in perchlorates, where our DFT code's match a calculation with all the electrons."}, "notes": ["A Bader charge is not an oxidation state: in a salt it's usually smaller, and in an alloy it also counts how the atoms share the space.", "Our own script averages the atoms' charges, and gives any maximum of the density on a bond between two like atoms of a non-metal or metalloid to those atoms.", "Electrons between the atoms, as in an electride, count as an atom's unless the density has a maximum there."], "caution": "The crystal's structure or ground state is in some doubt; see the notes after the results.", "structure": {"cell": {"a": 4.885, "b": 2.975, "c": 5.178}, "sites": [["Mg", "2e", 0.25, 0, 0.1689], ["Al", "2f", 0.25, 0.5, 0.6577]], "relaxed_in": "r²SCAN", "starting_structure": "a calculated one from the Open Quantum Materials Database"}, "values": {"mean_charges_e": {"Mg": 1.48, "Al": -1.48}, "mean_basin_volumes_Å3": {"Mg": 6.8, "Al": 30.8}}, "ground_state": {"method": "r²SCAN", "program": "our DFT code", "energy_above_hull_meV_per_atom": 36, "magnetic_order": "none"}, "notes_on_the_results": {"notes": ["The remaining notes are on the crystal's structure and ground state.", "Another structure of this formula, one from the Materials Project in space group P4/mmm, lies 12 meV per atom below the crystal."]}, "run_times": {"this_property": ["Our DFT code, r²SCAN single point with Bader charges (4 atoms, 2,904 k-points): 17 s on 4 vCPUs (Intel Xeon)."]}}